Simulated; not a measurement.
{"formula": "LaSbS2Br2", "space_group": "P2_1/c", "property": "relaxed structure and ground state", "method": {"name": "rev-vdW-DF2", "program": "VASP 6.6.1", "in_general": "The crystal is relaxed with density functional theory in VASP, a plane-wave PAW code, using rev-vdW-DF2, a nonlocal van der Waals functional, with spin. DFT starts from a learned potential's guess (PET-MAD or PET-OMat) where that lies near the starting structure, and from the starting structure too where the guess goes far. A few collinear magnetic orders are tried wherever a moment survives, and the relaxation keeps the starting symmetry unless such an order lowers it. All this is at 0 K, for perfectly ordered crystals, without zero-point energy, spin–orbit coupling or a Hubbard U. VASP gives the energies, forces and stresses, and our own optimiser moves the atoms and the cell, with the stress corrected for the finite cutoff."}, "structure": {"cell": {"a": 8.781, "b": 9.209, "c": 17.123, "beta": 104.49}, "sites": [["La", "4e", 0.1115, 0.1281, 0.2347], ["La", "4e", 0.3776, 0.6197, 0.2568], ["Sb", "4e", 0.2281, 0.6542, 0.9466], ["Sb", "4e", 0.2346, 0.0481, 0.9601], ["S", "4e", 0.0267, 0.6509, 0.4493], ["S", "4e", 0.1609, 0.6724, 0.7999], ["S", "4e", 0.1645, 0.0739, 0.8126], ["S", "4e", 0.428, 0.6487, 0.4473], ["Br", "4e", 0.0518, 0.6121, 0.1248], ["Br", "4e", 0.3371, 0.5709, 0.656], ["Br", "4e", 0.3417, 0.1828, 0.6642], ["Br", "4e", 0.4223, 0.1168, 0.3697]], "relaxed_in": "rev-vdW-DF2", "starting_structure": "a measured one from the Crystallography Open Database", "before_relaxation": {"space_group": "P2_1/c", "cell": {"a": 8.785, "b": 9.236, "c": 17.372, "beta": 104.09}, "sites": [["La", "4e", 0.1139, 0.1351, 0.2366], ["La", "4e", 0.3776, 0.6301, 0.2555], ["Sb", "4e", 0.2269, 0.6602, 0.946], ["Sb", "4e", 0.2304, 0.0446, 0.9536], ["S", "4e", 0.027, 0.6493, 0.4481], ["S", "4e", 0.1606, 0.666, 0.804], ["S", "4e", 0.1632, 0.0655, 0.8117], ["S", "4e", 0.4266, 0.6484, 0.448], ["Br", "4e", 0.0549, 0.6247, 0.1274], ["Br", "4e", 0.3385, 0.5607, 0.6593], ["Br", "4e", 0.3421, 0.1756, 0.6652], ["Br", "4e", 0.4224, 0.1276, 0.3679]]}}, "values": {"volume_Å3_per_atom": 27.93, "density_g_per_cm3": 4.8, "formation_energy_eV_per_atom": -1.382, "band_gap_eV": 2.03, "least_direct_gap_eV": 2.08, "magnetic_order": "none"}, "measured": ["Measured at an unlisted temperature: a = 8.785 Å, b = 9.236 Å, c = 17.372 Å and β = 104.09° (Gout et al., Journal of Solid State Chemistry 158, 218, 2001; COD 1526152). The relaxed volume is 1.9% smaller. In the measured cell, the relaxed fractional coordinates put every atom within 0.13 Å of its measured place."], "notes_on_the_results": {"notes": ["Relaxed LaSbS₂Br₂: space group P2_1/c, 48 atoms in the primitive cell, 27.93 Å³ per atom, 4.80 g/cm³", "Neighbours: La1 has 5 S at 2.96 to 3.09 Å and 4 Br at 3.10 to 3.23 Å. La2 has 3 S (1 at 2.91, 1 at 2.92 and 1 at 3.19 Å) and 6 Br at 3.09 to 3.30 Å [LaS₃Br₆ tricapped trigonal prism]. Sb1 has 3 S (1 at 2.44, 1 at 2.52 and 1 at 2.53 Å) and 2 Br at 3.46 and 3.47 Å [SbS₃ trigonal pyramid; 2 more Br at 3.77 to 3.82 Å]. Sb2 has 5 S (3 at 2.46 to 2.56 and 2 at 3.13 to 3.22 Å) and 1 Br at 3.43 Å [SbS₃ trigonal pyramid; 2 more Br at 3.99 to 4.05 Å]. S1 has 3 Sb (1 at 2.53, 1 at 2.56 and 1 at 3.22 Å, the nearest two 91° apart) and 1 La at 3.09 Å. S2 and S3 have 1 Sb at 2.44 to 2.46 Å and 3 La at 2.91 to 3.04 Å. S4 has 3 Sb (1 at 2.52, 1 at 2.53 and 1 at 3.13 Å, the nearest two 92° apart) and 1 La at 3.19 Å. Br1 and Br4 have 2 La at 3.10 to 3.17 Å and 1 Sb at 3.46 to 3.47 Å. Br2 has 3 La (1 at 3.12, 1 at 3.23 and 1 at 3.30 Å) and 1 Sb at 3.43 Å. Br3 has 3 La (1 at 3.09, 1 at 3.13 and 1 at 3.18 Å). The shortest Sb–Sb distance is 3.63 Å.", "Formation energy: −1.382 eV per atom, from double hcp La (space group P6_3/mmc), rhombohedral Sb (space group R-3m), orthorhombic S₈ (space group Fddd) and solid Br₂ (space group Cmce).", "Magnetism: no moments survive from a start with parallel spins.", "Band gap (rev-vdW-DF2): 2.03 eV, indirect, from a point near k = (0.5, 0.25, 0) to a point near k = (0.27, 0, −0.55). At their nearest, the two edges' k-points lie 0.27 Å⁻¹ apart. The least direct gap is 2.08 eV, at a point near k = (0.39, 0.08, −0.61). Here k is in the reciprocal axes of the conventional cell."]}, "run_times": {"this_calculation": ["The learned potential PET-MAD, first guess at the structure, which DFT may not use (48 atoms): 16 s on 4 vCPUs (AMD EPYC).", "VASP, rev-vdW-DF2 single point (48 atoms, 4 k-points, spin-polarised, light settings): 8.5 min on 32 vCPUs (AMD EPYC).", "The learned potential PET-OMat, finite-difference Hessian to precondition DFT's relaxation, 2 runs (48 atoms): 11 to 15 s each on 4 vCPUs (Intel Xeon).", "VASP, rev-vdW-DF2 relaxation, 2 runs (48 atoms): 96 min (24 k-points, 3 steps) and 97 min (4 k-points, 8 steps) on 32 vCPUs (Intel Xeon).", "VASP, rev-vdW-DF2 single point with band energies (48 atoms, 12 k-points, bands at 75 k-points): 3.1 h on 32 vCPUs (Intel Xeon).", "Together these used 207 vCPU-hours."]}}